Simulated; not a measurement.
{"formula": "Ni3AgO", "space_group": "Pm-3m", "property": "magnetic moments under pressure", "method": {"name": "r²SCAN, from cells of slightly less and more volume with the shape and atoms relaxed, at 0 K", "program": "dft", "known_error": "In our tests of r²SCAN on three strongly magnetic metals, the net moment's fall with pressure was within 12% of the measured one in two of them, but three times too small in YFe₂, and in 29 crystals whose d ln m/d ln V was 1 or more, another meta-GGA found no magnetic order in half, and typically differed by a factor of two in the rest."}, "caution": "The crystal's structure or ground state is in some doubt; see the notes after the results.", "structure": {"cell": {"a": 3.842}, "sites": [["Ni", "3c", 0, 0.5, 0.5], ["Ag", "1a", 0, 0, 0], ["O", "1b", 0.5, 0.5, 0.5]], "relaxed_in": "r²SCAN", "starting_structure": "a calculated one from the Alexandria database"}, "values": {"log_moment_slope_with_log_volume": 4.6, "hydrostatic_bulk_modulus_GPa": 155}, "ground_state": {"method": "r²SCAN", "program": "dft", "energy_above_hull_meV_per_atom": 305, "magnetic_order": "antiferromagnetic"}, "notes_on_the_results": {"notes": ["With 2% less and more volume (steps of 0.02 in ln V), and the shape and atoms relaxed, in the same magnetic order, the pressure changes by +3.30 and −2.92 GPa, which is a bulk modulus of 155 GPa.", "The integral of the spin density's size, which is 0.35 μB per atom, changes by −9.05% when squeezed and by +9.33% when stretched, so d ln m/d ln V is 4.60.", "The remaining notes are on the crystal's structure and ground state.", "DFT often gives a metal weak moments that the real one lacks, so this one's may not be real.", "In its magnetic order, a distortion strains the crystal by up to 1.9%, which is averaged out in the structure that is given."]}, "run_times": {"this_property": ["r²SCAN relaxation in a fixed cell, 5 runs (10 atoms, 9×9×9 k-mesh, spin-polarised, 1 step): 6 to 16 s each on 16 vCPUs, summing to 52 s."]}}